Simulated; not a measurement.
{"formula": "Fr3AgF4", "space_group": "Immm", "property": "refractive index and optical absorption", "method": {"name": "r²SCAN by independent particles, moved to HSE06's gap, without excitons, local fields, phonons or spin–orbit coupling", "program": "dft", "known_error": "In our tests on 54 crystals with direct gaps over 1.2 eV, it missed the refractive index measured below the gap by 3% on average, while Abbe numbers were about a quarter too high, and absorption near the edge was often only half the measured."}, "notes": ["The onsets share the error of HSE06's gap. In our tests on 80 compounds of Cu or Ag, HSE06 missed the measured gap by 0.35 eV on average, and was usually too narrow.", "The remaining notes are on the crystal's structure and ground state.", "Nearly all the compounds of Fr from which the hull is built are copies of like elements' compounds, so a missing competing phase is likelier than usual.", "r²SCAN puts Cu's and Ag's filled d levels too high, so such a compound's gap is typically 1 to 2 eV too narrow, and can close."], "caution": "Some of these results are doubtful; see the notes after them.", "structure": {"cell": {"a": 4.196, "b": 7.012, "c": 14.072}, "sites": [["Fr", "2a", 0, 0, 0], ["Fr", "4j", 0.5, 0, 0.2861], ["Ag", "2c", 0.5, 0.5, 0], ["F", "8l", 0, 0.2378, 0.3845]], "relaxed_in": "r²SCAN", "starting_structure": "a guess, made by putting other elements into another crystal's structure, with its cell estimated from like compounds, by learned potentials and a fit to DFT's volumes"}, "values": {"refractive_index_at_long_wavelengths": 1.62, "electronic_permittivity": 2.64, "refractive_index_at_589_nm": 1.64, "refractive_index_at_589_nm_by_polarisation": {"along a": 1.65, "along b": 1.63, "along c": 1.64}, "birefringence_at_long_wavelengths": 0.018, "birefringence_at_589_nm": 0.019, "abbe_number": 54, "onset_of_direct_absorption_at_1_per_μm_eV": 4.78, "onset_above_band_gap_eV": 1.09, "onset_of_direct_absorption_at_10_per_μm_eV": 6.38, "direct_absorption_at_589_nm_per_μm": 0, "efficiency_of_an_ideal_solar_cell_0.5_μm_thick_by_direct_absorption_percent": 0.0}, "ground_state": {"method": "r²SCAN", "program": "dft", "energy_above_hull_meV_per_atom": 31, "magnetic_order": "none"}, "notes_on_the_results": {"notes": ["Every transition is moved up by 1.26 eV, which makes the least direct gap 3.69 eV, as in HSE06. That is also its band gap.", "The transition across r²SCAN's least direct gap, at Γ, is forbidden or nearly so: its Kane energy 2|p|²/m is under 0.01 eV. The first transition at that point whose mean Kane energy is 1 eV or more lies 2.33 eV higher.", "Direct absorption that is under 1 per μm, but can still matter in a thick piece, begins at the least direct gap of 3.69 eV.", "Some polarisation reaches 1 per μm at 4.54 eV, but from 5.53 to 5.79 eV none does, and only at 5.96 eV do they all. By axis, it is first reached at 5.96 eV along a, 5.00 eV along b and 4.54 eV along c. In between, the strongest absorption falls back to 0.17 per μm, at 5.60 eV.", "Up to 11 eV, the mean ε₂, smoothed by 0.1 eV, has a peak of 1.5 at 6.8 eV.", "A weaker band lies below the main absorption, and the onset at 1 per μm may be either's."]}, "run_times": {"this_property": ["HSE06 single point with band energies (8 atoms, 48 k-points, bands at 3 k-points): 18 s on 16 vCPUs (Intel Xeon).", "r²SCAN single point with independent-particle optics, 2 runs (8 atoms, 80 k-points): 20 s (1 k-point for the optics, 15 empty bands) and 2.9 min (38 empty bands, k·p interpolation between the k-points) on 4 vCPUs (Intel Xeon).", "Together these used 18 vCPU-minutes."]}}